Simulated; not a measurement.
{"material": "amorphous SiO₂/largely crystalline HfO₂ with an oxide layer of Tc", "family": "dipole layers between amorphous silica and largely crystalline hafnia", "design": {"dopant": "Tc", "codopant": null, "share": 50}, "added_cations_1e14_per_cm2": {"Tc": 7.26}, "method": "Learned potentials made this structure. NEP89 quenched the two films, and PET-MAD relaxed them, and then, with every mass set to 25 u, melted the middle of the stack at 5000 K, held it at 3200 K for 4.5 ps, cooled it to 1400 K in 9 ps and then to 100 K, and relaxed it. r²SCAN at 500 eV (PAW, Γ point, dipole correction) then relaxed it for up to 12 steps, towards 0.12 eV/Å. Atoms tagged 0 stayed where the potentials put them, and those tagged 2 moved as one body. The undoped stacks' and crystalline oxides' values were calculated beforehand in the DFT code, with the same PAW files. A threshold shift is the vacuum step of a blank, which is the same stack with a layer of HfO₂, less this stack's. In trials with Tc alone, no chain of bonds joined the silica to the hafnia in 8 of 11 cells. The shift of such a cell is that of two separate faces with the oxide between them, and not of a bonded gate stack.", "check_against_measurements": "This method missed its check: for six elements, differences between mean shifts were 0.32 V off, where 0.25 was allowed and predicting no change gives 0.44. That supports a large change's direction, and not its size. The other quantities are unchecked. No measured shift was compared for Tc.", "limits": "There is no silicon channel, gate metal or fixed charge, and the layer was put at the interface by hand. The potentials have no explicit long-range electrostatics. PET-MAD's energies favour large dipoles more than r²SCAN's do, so it probably exaggerates differences between layers. The slab's free faces can set its gap. The melt's height is fixed by an assumed volume for each oxide, which the added thickness mostly repeats.", "note": "This is one small glass. Its step scatters from glass to glass by 0.6 to 1.2 V, depending on the layer, so only the mean of many is a prediction. A state's shares are as the DFT code divides it among the atoms, and another division would give other shares.", "zero_of_the_shifts": "The blank only adds HfO₂ to HfO₂, which should shift nothing, yet its vacuum step lies 0.26 ± 0.05 V from that of the stack with no layer, for an unknown cause. So the zero of these shifts is unsure by about that much, and those from the blank were mostly more negative than the measured ones.", "r2SCAN": {"vacuum_step_hafnia_less_silica_eV": -1.935, "slab_gap_eV": 1.215, "highest_filled_state_shares": {"O": 0.98, "Si": 0.0, "Hf": 0.0, "Tc": 0.02}, "lowest_empty_state_shares": {"O": 0.47, "Si": 0.0, "Hf": 0.03, "Tc": 0.49}, "threshold_shift_V": -0.068, "largest_force_left_eV_per_angstrom": 0.453, "dopants": {"Tc": {"effective_coordination_number": 3.99, "oxygen_bond_angstrom": 1.724, "share_of_its_oxygens_on_Si": 0.06, "share_of_its_oxygens_on_Hf": 0.38}}, "Si_O_Si_bridges": 47, "oxygens_on_one_Si": 2, "O_O_bonds": 0}, "structure_from_the_learned_potentials": {"cell_angstrom": [10.5, 10.5, 33.0], "elements": "O O Si O Si Si Si O O O O Si O O O O O O O Si O Si O Si O Si Si O O Si O Si O O O O O Si O O Si O Si Si O O Si O O O O Si Si O O O Si O Si O O O O O O O O Si O Si Si O Hf O O Hf O Hf O O Hf O Hf O O O O O Hf Hf O O Hf O O O O Hf O O Hf O O O O O O O Hf Hf O O O O Hf O Hf O Hf Hf O O Hf Hf Hf O O Hf O O Hf O Hf O O O O Hf O Hf O O O O O O O O Tc O O O Tc O O O O O O Tc O Tc O O O O O O O O Tc Tc O O O Tc O O Tc O", "tags": "011100011011011010010101011011011011110001000101111110110001100010011101221111111222212112211211212112111122122121222221122211212222211122112121111111111111111111111111111111111111", "positions_angstrom": [[1.367, 3.552, 9.204], [1.267, 4.618, 11.704], [6.816, 4.99, 9.71], [4.454, 4.287, 12.051], [2.68, 0.043, 7.409], [1.785, 3.06, 7.708], [7.221, 2.867, 6.093], [4.529, 9.556, 13.09], [8.913, 9.024, 11.09], [1.906, 1.447, 7.641], [6.515, 10.108, 11.616], [3.959, 8.178, 12.487], [5.672, 4.278, 8.796], [0.319, 8.915, 14.022], [4.868, 6.881, 12.823], [3.459, 10.0, 8.755], [3.125, 2.908, 13.82], [0.466, 3.497, 6.782], [2.461, 7.602, 8.734], [1.728, 2.484, 14.505], [6.526, 1.433, 5.691], [1.017, 7.638, 13.255], [8.234, 2.994, 7.445], [7.79, 10.107, 10.64], [9.153, 5.465, 6.715], [5.469, 5.549, 12.166], [9.209, 1.72, 11.991], [6.089, 9.77, 6.925], [8.483, 1.058, 10.71], [5.599, 0.222, 12.799], [8.081, 5.749, 9.033], [0.035, 8.99, 11.002], [0.034, 2.418, 11.342], [5.876, 3.805, 6.306], [1.399, 0.954, 14.047], [0.482, 7.602, 11.701], [5.968, 5.99, 10.677], [1.333, 3.256, 10.809], [10.291, 7.312, 8.028], [7.688, 7.738, 7.503], [4.943, 3.433, 7.616], [9.475, 0.631, 13.175], [8.811, 6.591, 7.836], [9.366, 3.856, 6.562], [3.839, 0.305, 6.261], [3.769, 8.352, 10.887], [5.399, 0.698, 6.658], [2.714, 2.497, 11.221], [9.322, 4.998, 12.577], [6.745, 5.008, 13.021], [2.587, 7.923, 13.257], [0.353, 4.817, 13.047], [7.948, 4.21, 12.298], [5.242, 8.067, 8.715], [7.558, 3.976, 10.733], [0.59, 3.555, 14.074], [3.756, 8.474, 9.287], [8.5, 3.417, 5.173], [6.584, 8.789, 8.093], [4.93, 1.632, 12.363], [0.739, 6.166, 13.829], [1.533, 9.385, 7.112], [3.312, 3.668, 7.406], [7.314, 9.8, 9.142], [6.496, 0.468, 14.134], [0.505, 9.265, 9.505], [5.182, 1.82, 7.848], [0.403, 10.399, 13.367], [8.216, 2.706, 12.801], [3.833, 2.826, 12.363], [1.046, 8.33, 8.291], [0.841, 10.149, 11.817], [8.435, 9.619, 26.293], [4.937, 0.555, 27.82], [4.927, 6.765, 23.75], [2.646, 8.305, 20.42], [3.029, 5.005, 16.88], [4.797, 5.188, 22.356], [8.332, 2.442, 20.021], [4.913, 9.387, 24.166], [1.395, 0.01, 22.179], [10.182, 5.487, 26.011], [1.431, 4.368, 26.297], [3.185, 0.231, 26.008], [3.183, 5.479, 26.002], [4.2, 7.438, 16.301], [10.185, 0.236, 26.0], [0.072, 7.778, 19.7], [1.459, 5.328, 22.505], [6.685, 6.955, 27.393], [1.433, 0.553, 27.821], [0.191, 3.279, 19.027], [4.942, 0.218, 22.414], [1.43, 2.995, 27.771], [6.736, 4.261, 22.317], [10.198, 4.053, 22.239], [4.93, 2.997, 27.775], [8.549, 5.274, 22.414], [3.183, 2.953, 25.815], [8.72, 5.606, 20.287], [6.686, 2.805, 23.722], [8.432, 5.807, 27.827], [6.216, 6.702, 21.445], [1.303, 1.507, 23.829], [1.41, 4.051, 24.183], [1.458, 8.356, 22.081], [10.184, 8.21, 25.814], [6.684, 8.208, 25.81], [6.557, 7.98, 23.72], [10.185, 6.957, 27.399], [4.934, 5.806, 27.816], [3.171, 6.488, 21.888], [10.185, 2.96, 25.813], [8.464, 4.043, 24.175], [3.185, 6.952, 27.39], [3.184, 8.204, 25.806], [10.186, 1.703, 27.395], [6.686, 0.236, 26.003], [6.685, 1.701, 27.398], [3.1, 2.568, 23.742], [1.608, 9.367, 24.192], [8.435, 0.554, 27.821], [1.434, 9.618, 26.292], [3.184, 1.702, 27.399], [10.439, 8.005, 23.618], [4.948, 4.092, 24.127], [8.434, 8.249, 27.766], [3.16, 7.981, 23.6], [4.933, 8.247, 27.764], [8.436, 2.995, 27.768], [4.934, 4.364, 26.296], [6.685, 5.483, 26.005], [8.434, 4.37, 26.298], [4.774, 8.454, 19.664], [7.568, 8.287, 19.439], [8.217, 6.844, 23.624], [1.436, 8.247, 27.765], [4.936, 9.618, 26.292], [4.958, 1.622, 23.922], [10.252, 2.711, 23.722], [1.436, 5.806, 27.822], [1.181, 5.346, 20.32], [6.679, 2.957, 25.817], [1.558, 6.699, 24.032], [8.59, 10.421, 20.901], [10.03, 0.698, 18.681], [5.028, 1.345, 20.493], [1.694, 9.871, 16.567], [7.392, 9.922, 15.385], [6.002, 6.229, 18.638], [4.981, 4.261, 20.423], [2.82, 2.83, 19.542], [10.288, 6.109, 19.597], [7.883, 8.488, 14.663], [6.387, 9.556, 16.682], [10.234, 6.526, 22.244], [0.213, 1.57, 21.396], [2.628, 7.19, 18.701], [3.1, 3.975, 22.304], [6.172, 7.432, 19.785], [1.922, 10.064, 20.273], [2.749, 0.671, 16.62], [8.741, 0.235, 15.971], [5.145, 2.822, 18.066], [6.752, 1.267, 22.31], [8.626, 1.489, 23.638], [10.237, 5.775, 17.964], [1.485, 7.142, 16.114], [3.848, 9.046, 21.946], [3.135, 1.092, 22.304], [4.493, 2.774, 19.612], [9.94, 1.968, 19.77], [3.995, 0.409, 15.529], [3.414, 0.703, 18.165], [8.119, 9.416, 24.141], [8.159, 10.497, 22.494], [1.929, 2.29, 16.123], [10.007, 9.814, 22.75], [2.851, 6.683, 16.98], [6.644, 9.317, 22.156]]}, "structure_after_r2SCAN": {"cell_angstrom": [10.5, 10.5, 33.0], "elements": "O O Si O Si Si Si O O O O Si O O O O O O O Si O Si O Si O Si Si O O Si O Si O O O O O Si O O Si O Si Si O O Si O O O O Si Si O O O Si O Si O O O O O O O O Si O Si Si O Hf O O Hf O Hf O O Hf O Hf O O O O O Hf Hf O O Hf O O O O Hf O O Hf O O O O O O O Hf Hf O O O O Hf O Hf O Hf Hf O O Hf Hf Hf O O Hf O O Hf O Hf O O O O Hf O Hf O O O O O O O O Tc O O O Tc O O O O O O Tc O Tc O O O O O O O O Tc Tc O O O Tc O O Tc O", "tags": "011100011011011010010101011011011011110001000101111110110001100010011101221111111222212112211211212112111122122121222221122211212222211122112121111111111111111111111111111111111111", "positions_angstrom": [[1.367, 3.552, 9.204], [1.255, 4.696, 11.668], [6.808, 5.003, 9.71], [4.45, 4.344, 12.046], [2.68, 0.043, 7.409], [1.785, 3.06, 7.708], [7.221, 2.867, 6.093], [4.549, 9.622, 13.095], [8.936, 9.1, 11.103], [1.906, 1.447, 7.641], [6.551, 10.17, 11.645], [3.976, 8.242, 12.49], [5.672, 4.278, 8.796], [0.338, 8.992, 14.04], [4.884, 6.941, 12.812], [3.459, 10.0, 8.755], [3.126, 2.938, 13.792], [0.466, 3.497, 6.782], [2.461, 7.602, 8.734], [1.712, 2.586, 14.478], [6.526, 1.433, 5.691], [1.038, 7.717, 13.274], [8.234, 2.994, 7.445], [7.8, 10.16, 10.631], [9.153, 5.465, 6.715], [5.471, 5.601, 12.158], [9.206, 1.777, 11.972], [6.089, 9.77, 6.925], [8.478, 1.122, 10.685], [5.609, 0.294, 12.798], [8.081, 5.749, 9.033], [0.055, 9.054, 11.018], [0.036, 2.47, 11.339], [5.876, 3.805, 6.306], [1.356, 1.035, 14.138], [0.497, 7.671, 11.725], [5.968, 6.019, 10.664], [1.33, 3.308, 10.81], [10.291, 7.312, 8.028], [7.688, 7.738, 7.503], [4.943, 3.433, 7.616], [9.473, 0.671, 13.14], [8.811, 6.591, 7.836], [9.366, 3.856, 6.562], [3.839, 0.305, 6.261], [3.769, 8.394, 10.89], [5.399, 0.698, 6.658], [2.711, 2.554, 11.214], [9.317, 5.092, 12.554], [6.747, 5.063, 13.015], [2.608, 7.996, 13.272], [0.351, 4.914, 13.017], [7.957, 4.271, 12.301], [5.242, 8.067, 8.715], [7.551, 4.006, 10.744], [0.572, 3.625, 14.001], [3.756, 8.474, 9.287], [8.5, 3.417, 5.173], [6.584, 8.789, 8.093], [4.938, 1.688, 12.317], [0.765, 6.238, 13.843], [1.533, 9.385, 7.112], [3.312, 3.668, 7.406], [7.314, 9.8, 9.142], [6.447, 0.615, 14.158], [0.505, 9.265, 9.505], [5.182, 1.82, 7.848], [0.413, 10.477, 13.378], [8.241, 2.772, 12.804], [3.84, 2.877, 12.34], [1.046, 8.33, 8.291], [0.874, 10.213, 11.83], [8.371, 10.815, 27.082], [4.873, 1.75, 28.609], [4.792, 7.98, 24.523], [2.421, 9.35, 21.137], [2.977, 6.134, 18.416], [4.682, 6.392, 23.118], [8.34, 4.014, 21.165], [4.823, 10.611, 24.932], [1.424, 1.236, 22.833], [10.119, 6.683, 26.801], [1.367, 5.564, 27.086], [3.121, 1.427, 26.798], [3.12, 6.674, 26.791], [4.076, 8.403, 17.305], [10.121, 1.432, 26.79], [-0.602, 9.284, 20.498], [1.314, 6.667, 23.323], [6.621, 8.15, 28.183], [1.369, 1.749, 28.611], [0.161, 4.993, 20.12], [4.836, 1.443, 23.166], [1.367, 4.191, 28.56], [6.578, 5.375, 23.053], [10.177, 5.294, 22.982], [4.866, 4.192, 28.564], [8.401, 6.38, 23.145], [3.119, 4.148, 26.604], [8.574, 6.906, 21.083], [6.561, 4.017, 24.52], [8.368, 7.002, 28.617], [5.995, 7.842, 22.083], [1.264, 2.728, 24.61], [1.299, 5.291, 24.986], [1.263, 9.555, 22.843], [10.12, 9.406, 26.604], [6.62, 9.404, 26.6], [6.436, 9.159, 24.564], [10.121, 8.153, 28.188], [4.87, 7.001, 28.606], [3.079, 7.765, 22.68], [10.121, 4.156, 26.603], [8.389, 5.135, 24.918], [3.121, 8.147, 28.179], [3.12, 9.4, 26.595], [10.122, 2.899, 28.184], [6.622, 1.431, 26.792], [6.621, 2.897, 28.188], [3.003, 3.816, 24.517], [1.531, 10.628, 24.957], [8.372, 1.749, 28.61], [1.37, 10.814, 27.082], [3.121, 2.897, 28.188], [10.375, 9.367, 24.453], [4.869, 5.3, 24.915], [8.37, 9.444, 28.556], [3.089, 9.216, 24.367], [4.87, 9.442, 28.553], [8.372, 4.191, 28.558], [4.87, 5.559, 27.085], [6.621, 6.679, 26.794], [8.371, 5.566, 27.088], [4.398, 9.276, 20.301], [7.191, 9.568, 20.146], [7.646, 7.691, 24.379], [1.373, 9.443, 28.554], [4.872, 10.813, 27.082], [4.837, 2.834, 24.687], [10.222, 3.937, 24.486], [1.372, 7.002, 28.612], [1.039, 7.238, 21.216], [6.615, 4.152, 26.607], [1.496, 7.973, 24.853], [8.418, 11.814, 21.603], [9.897, 2.472, 19.473], [5.053, 2.469, 21.255], [1.57, 10.531, 17.301], [7.387, 10.45, 15.607], [6.047, 7.254, 19.287], [4.745, 5.383, 21.192], [2.748, 3.705, 20.208], [10.021, 7.623, 20.338], [7.862, 8.869, 15.306], [6.438, 10.474, 16.991], [9.948, 7.77, 23.35], [0.253, 2.868, 22.178], [2.0, 8.655, 19.264], [2.952, 5.277, 23.128], [5.951, 8.48, 20.411], [1.82, 11.182, 20.976], [2.728, 1.183, 16.938], [8.748, 0.892, 15.895], [5.115, 3.922, 18.849], [6.706, 2.406, 23.214], [8.671, 2.564, 24.379], [10.003, 7.275, 18.711], [1.552, 7.611, 16.578], [3.647, 10.343, 22.701], [3.086, 2.405, 23.0], [4.404, 3.861, 20.358], [9.924, 3.591, 20.71], [3.847, 0.511, 15.887], [3.502, 1.662, 18.352], [8.314, 10.367, 24.858], [8.141, 11.649, 23.233], [1.931, 2.633, 16.099], [9.944, 11.102, 23.321], [2.646, 7.701, 17.851], [6.668, 10.489, 22.968]]}, "run_times": ["melt and quench of 2 cells with the learned potential PET-MAD, 64 runs (180 atoms): 2,883 to 8,793 s each on 4 vCPUs (AMD EPYC, Intel Xeon).", "r²SCAN relaxation, 114 runs (180 atoms): 167 to 1,161 s each on 16 vCPUs (AMD EPYC, Intel Xeon).", "HSE06 single point, 4 runs (180 atoms): 916 to 1,909 s each on 16 vCPUs (AMD EPYC, Intel Xeon).", "r²SCAN relaxation (180 atoms): 895 s on 16 vCPUs (AMD EPYC)."]}